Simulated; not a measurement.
{"formula": "Li8N2Te", "space_group": "I4_1md", "property": "point defect", "of": {"defect": "C on N's site"}, "method": {"name": "HSE06 supercell at one k-point, with the atoms held where r²SCAN left them after a search in PBEsol, and corrected for its size", "program": "VASP 6.6.1, with our DFT code for the band gap and the permittivities, and pydefect 0.10.1 for the correction"}, "notes": ["Charges from +1 to −1 were calculated, in a supercell of 88 atoms whose images lie 10.1 Å apart. There, at one mean-value k-point, away from Γ, VASP relaxed ten defect structures with PBEsol, and then, with r²SCAN, the best at each charge that the defect held. A relaxation stops, often at its first step in the second functional, once it is predicted to gain under 4 meV more in the first or 8 meV in the second, and that gain is counted. One that runs out of steps may have up to 50 meV left. The size correction (after Kumagai and Oba) uses a static permittivity of 14.9 to 15.2 by axis.", "Each charge's spin was chosen at a k-point that splits degenerate levels, and in PBEsol unless another came close there, so a higher one may be the true one. Only the nearest neighbours are listed, so longer bonds may be left out.", "The remaining notes are on the crystal's structure and ground state.", "The gap in r²SCAN is typically 20 to 30% too narrow, by our tests."], "caution": "Some of these results are doubtful; see the notes after them.", "structure": {"cell": {"a": 7.167, "c": 10.191}, "sites": [["Li", "4a", 0, 0, 0], ["Li", "4a", 0, 0, 0.4178], ["Li", "8b", 0, 0.1542, 0.1845], ["Li", "16c", 0.1861, 0.2456, 0.5476], ["N", "8b", 0, 0.269, 0.3759], ["Te", "4a", 0, 0, 0.7296]], "relaxed_in": "r²SCAN", "starting_structure": "a calculated one from the Materials Project"}, "values": {"host_band_gap_eV": 3.39, "stable_charges": [1, 0, -1], "transition_levels": [{"charges": "+1/0", "above_valence_band_eV": 0.67, "below_conduction_band_eV": 2.72}, {"charges": "0/-1", "above_valence_band_eV": 1.82, "below_conduction_band_eV": 1.57}]}, "ground_state": {"method": "r²SCAN", "program": "our DFT code", "energy_above_hull_meV_per_atom": 0, "magnetic_order": "none"}, "notes_on_the_results": {"notes": ["VASP then ran HSE06 on three of the defect's structures and on the perfect cell, with the atoms held. Those are the states that were stable in r²SCAN or might become so, and the hybrid hasn't tested any other charge. The valence-band top is the perfect cell's highest level, moved by r²SCAN's step from its k-point to the true top, and the gap of 3.4 eV is HSE06's by our DFT code. These values leave out spin–orbit coupling, which narrows the ground state's gap by 0.04 eV.", "As the Fermi level rises through the gap, the defect's charge goes from +1 to 0, then −1. (+1/0) lies 0.67 eV above the valence-band top and 2.72 eV below the conduction-band bottom. (0/−1) lies 1.82 eV above the valence-band top and 1.57 eV below the conduction-band bottom.", "Counting from the valence-band top, the study from r²SCAN's energies, in the same gap, has (+1/0) at 0.77 eV; (0/−1) at 1.96 eV.", "At a charge of −1, it has 9 Li at 2.02 to 2.18 Å, where N had 9 Li at 1.97 to 2.21 Å. At a charge of 0, with one unpaired electron and 60% of the atoms' spin on one C, it has 9 Li at 2.06 to 2.34 Å, where N had 9 Li at 1.97 to 2.21 Å. At a charge of +1, with two unpaired electrons and 60% of the atoms' spin on one C, it has 9 Li at 2.10 to 2.51 Å, where N had 9 Li at 1.97 to 2.21 Å.", "HSE06 often makes so wide a gap too narrow, by a few tenths of an eV or, in the widest, by over 2 eV, so levels may lie further from one edge or both than is given, and one just inside the true gap may be missed."], "on_the_method": {"known_error": "Only two deep acceptors' levels were checked, which were 0.06 and 0.13 eV deeper than measured."}}, "run_times": {"this_property": ["Our DFT code, r²SCAN single point (22 atoms, 75 k-points): 12 s on 4 vCPUs (AMD EPYC).", "Our DFT code, HSE06 single point with band energies (22 atoms, 75 k-points, bands at 4 k-points): 1.8 min on 16 vCPUs (AMD EPYC).", "Our DFT code, r²SCAN single point with band energies (22 atoms, 75 k-points, bands at 4 k-points): 11 s on 4 vCPUs (AMD EPYC).", "Our DFT code, r²SCAN DFPT Γ-point phonons, permittivity and Born charges with their ground state (22 atoms, 75 k-points, further k-points of its own for the field's response): 39 s on 16 vCPUs (AMD EPYC).", "pydefect, finite-size charge corrections, 11 runs: 2 to 3 s each on 4 vCPUs (AMD EPYC), summing to 24 s.", "Its runs, timed or not, include those on the perfect crystal, and the semilocal search for the defect's structures."]}}